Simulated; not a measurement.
{"material": "Ruddlesden–Popper Ba₃Sn₂O₇, stress-free", "wanted": "its permittivity, soft modes and gap, as a capacitor's dielectric", "series": ["Ruddlesden–Popper A₃Sn₂O₇, stress-free: A changes", "Ruddlesden–Popper Ba₃M₂O₇, stress-free: M changes", "Ruddlesden–Popper Baₙ₊₁SnₙO₃ₙ₊₁, stress-free: n changes"], "method": "Plane-wave PAW DFT in VASP 6.6.1 (a patched build, r10), at 0 K and without spin, in a neutral periodic cell, Ba₆Sn₄O₁₄. It has a cutoff of 600 eV, mostly the GW potentials, a correction for Pulay stress, and 16 k-points, moved a quarter of a step off Γ. The learned potential PET-MAD searched for distortions from 34 shaken starts, and PBEsol relaxed its lowest minimum. Each functional relaxed the atoms and the lattice itself, and went on downhill wherever a vibration at Γ was unstable, alone or with a strain, whose stiffness was taken from the learned potential. So only distortions with this cell's period were tried. Force constants are by central differences: along all 69 directions in PBEsol, and along the soft and polar ones (14 in r²SCAN+rVV10 and 14 in the LDA) in the others, with PBEsol's between the rest. Optical permittivities and Born charges are by perturbation theory, which VASP doesn't have for meta-GGAs. So each permittivity that is labelled r²SCAN+rVV10 has that functional's structure and forces, but PBEsol's optical part and Born charges on that structure. For fields of 1 MV/cm, the atoms are relaxed at fixed strain under the field's forces on their zero-field Born charges, with the symmetry that the field leaves. Gaps are on a finer mesh through Γ. A hybrid's is for the r²SCAN+rVV10 structure, as PBEsol's gap there plus the hybrid's change from it on a coarse mesh. The dielectric-dependent hybrid is PBE0 with its share of exact exchange set to 1 over PBEsol's mean optical permittivity there.", "definitions": "Permittivities are relative and at fixed strain, for one domain with classical ions at 0 K, and have no part from moving walls, hopping defects or carriers. a, b and c are the conventional axes of the ideal Ruddlesden–Popper structure, as this cell deforms them. Where it shears them, values along a, b and c are along the three perpendicular directions that lie nearest to them. A mean is a third of the trace. A numerical range is for every force constant being 0.1 eV/Å² stiffer or softer, and a permittivity is given as over a value where a direction that carries a dipole is too flat to resolve. The permittivity between two fields is the change in electric displacement over the change in field, each applied to the relaxed cell. An axis's soft mode is the lowest transverse vibration that gives at least a tenth of the ions' permittivity along it, or else the one that gives most. Where several give about a tenth, a slight change in the forces can change which that is. A negative frequency is an imaginary one. A polar distortion is one that allows a polarisation which the ions on their ideal sites wouldn't, and may be only a dopant's off-centring. Shifts are from the nearest ideal sites, less the anions' mean shift. Their polarisation has no part from the electrons, and includes that of the atoms that move around a dopant or vacancy, which isn't ferroelectricity. Space groups hold within 0.012 Å, and coordinations are Hoppe's effective ones. A cell's framework is the bonds of the cations on Sn's sites, up to 1.3 times each one's mean length. The cell counts as its phase while it keeps most of the ideal framework's bonds, gains few others, and keeps roughly its shape, so it may be tilted, distorted, or rebuilt around a dopant.", "known_errors": ["Against measurements, where the first method is judged by marks that were set beforehand. In these checks alone, a cell with any polar distortion counts as having a 1/ε of 0, since none of the measured crystals is ferroelectric.", "1/ε of zirconates, hafnates, scandates and like perovskites at room temperature, in r²SCAN+rVV10, PBEsol and the LDA: 22 values are off by a mean 10%, 13% and 11%, or with signs −2.5%, −8% and −2.3% (mark 20%). That passes.", "1/ε between undoped oxides or their axes, in r²SCAN+rVV10, PBEsol and the LDA: 20 changes are off by 23%, 24% and 26% of their mean size (mark 50%); the sign is right in 20, 20 and 20 of 20 (mark 80%). That passes. Scored again afterwards, with each polar cell's own permittivity: 20 changes are off by 24%, 26% and 26% of their mean size; the sign is right in 20, 19 and 20 of 20.", "The permittivity in a field has no check against measurements for such oxides.", "Undoped oxides' soft modes at room temperature, in r²SCAN+rVV10, PBEsol and the LDA: 11 values are off by a mean 17%, 27% and 15%, or with signs −14%, −27% and −9% (mark 15%). That misses.", "Undoped oxides' lattice constants at room temperature, in r²SCAN+rVV10, PBEsol and the LDA: 12 values are off by a mean 0.2%, 0.3% and 1.2%, or with signs −0.2%, −0.3% and −1.2% (mark 0.5%). That passes.", "Undoped oxides' optical permittivity, which for the first method is PBEsol's on its structure, in r²SCAN+rVV10, PBEsol and the LDA: 7 values are off by a mean 15%, 16% and 15%, or with signs 15%, 16% and 15% (mark 10%). That misses.", "Undoped oxides' gaps, mostly optical ones, in HSE06, the dielectric-dependent hybrid, r²SCAN+rVV10, PBEsol and the LDA: 18 values are off by a mean 8%, 6%, 29%, 42% and 40%, or with signs −2.6%, 3.0%, −29%, −42% and −40% (mark 10%); 11 changes are off by 38%, 20%, 38%, 48% and 43% of their mean size (mark 50%); the sign is right in 10, 11, 10, 9 and 10 of 11 (mark 80%). That passes.", "A ferroelectric cell's permittivity is that of one frozen domain. So a dopant or strain that makes it more polar can lower it here, and yet raise it at room temperature, by bringing the Curie point nearer. No such permittivity has a check against measurements.", "A finer k-mesh moved a soft mode's force constant by up to 0.1 eV/Å² in rutile, anatase and SrTiO₃, which is about 3% of a permittivity of 100, and 30% of one of 1,000. Equivalent axes can differ by as much. Four cases were repeated whole on finer meshes, which moved their gaps by under 1%.", "In the first 63 repeats in Quantum ESPRESSO, with other potentials, PBEsol's 1/ε differed by a median 3%. Soft crystals differed more: KTaO₃'s permittivity was about 330 here and 2,500 there, and BaO's 109 and 75.", "The learned potential slightly favours polar forms. Of the first 135 cells that were searched again from another seed, two ended lower, by 1 and 4 meV per formula unit. "], "static_permittivity_along_a_b_c": {"r²SCAN+rVV10": [18.6, 18.6, 14.1], "PBEsol": [22.2, 22.2, 15.6], "LDA": [20.4, 20.4, 14.9]}, "mean_static_permittivity": {"r²SCAN+rVV10": 17.1, "PBEsol": 20.0, "LDA": 18.6}, "optical_permittivity_along_a_b_c": {"PBEsol on the r²SCAN+rVV10 structure": [4.55, 4.55, 4.6], "PBEsol": [4.56, 4.56, 4.63], "LDA": [4.48, 4.48, 4.56]}, "along b (the most polarisable axis in PBEsol)": {"static_permittivity's_numerical_range": {"r²SCAN+rVV10": [18.3, 18.9], "PBEsol": [21.7, 22.8], "LDA": [20.0, 20.9]}, "permittivity_between_fields_of_±1_MV_per_cm": {"r²SCAN+rVV10": 18.5, "PBEsol": 22.2, "LDA": 20.4}, "polarisation_gained_in_each_field_uC_per_cm2": {"r²SCAN+rVV10": [1.55, 1.55], "PBEsol": [1.88, 1.88], "LDA": [1.72, 1.72]}, "energy_stored_in_each_field_J_per_cm3": {"r²SCAN+rVV10": [0.77, 0.77], "PBEsol": [0.94, 0.94], "LDA": [0.86, 0.86]}}, "soft_mode_along_a_b_c_per_cm": {"r²SCAN+rVV10": [131, 131, 150], "PBEsol": [119, 119, 144], "LDA": [126, 126, 151]}, "its_share_of_the_ions'_permittivity": {"r²SCAN+rVV10": [0.39, 0.39, 0.43], "PBEsol": [0.47, 0.47, 0.4], "LDA": [0.44, 0.44, 0.4]}, "the_cell's_lowest_and_highest_optical_vibration_per_cm": {"PBEsol": [56, 719]}, "gap_eV": {"r²SCAN+rVV10": 2.66, "PBEsol": 1.96, "LDA": 2.23, "HSE06": 3.64, "dielectric-dependent hybrid": 4.08}, "dielectric-dependent_hybrid's_share_of_exact_exchange": 0.219, "space_group": {"r²SCAN+rVV10": "I4/mmm", "PBEsol": "I4/mmm", "LDA": "I4/mmm"}, "a_b_c_A": {"r²SCAN+rVV10": [4.135, 4.135, 21.506], "PBEsol": [4.14, 4.14, 21.391], "LDA": [4.1, 4.1, 21.212]}, "angles_deg": {"r²SCAN+rVV10": [90.0, 90.0, 90.0], "PBEsol": [90.0, 90.0, 90.0], "LDA": [90.0, 90.0, 90.0]}, "volume_per_formula_unit_A3": {"r²SCAN+rVV10": 183.89, "PBEsol": 183.35, "LDA": 178.29}, "mean_polar_shift_of_Sn_along_a_b_c_A": {"r²SCAN+rVV10": [0.0, 0.0, 0.0], "PBEsol": [0.0, 0.0, 0.0], "LDA": [0.0, 0.0, 0.0]}, "mean_angle_at_the_anions_that_join_octahedra_deg": {"r²SCAN+rVV10": 179.0, "PBEsol": 178.8, "LDA": 178.8}, "what_explains_them_in_r²SCAN+rVV10": {"by_element": {"Ba": {"mean_bond_A": 2.863, "shortest_bond_A": 2.637, "coordination": 9.8, "largest_shift_A": 0.04, "mean_PBEsol_born_charge_along_a_b_c_e": [2.66, 2.66, 2.89]}, "Sn": {"mean_bond_A": 2.067, "shortest_bond_A": 2.059, "coordination": 6.0, "largest_shift_A": 0.01, "mean_PBEsol_born_charge_along_a_b_c_e": [4.44, 4.44, 3.92]}, "O": {"largest_shift_A": 0.02, "mean_PBEsol_born_charge_along_a_b_c_e": [-2.41, -2.41, -2.36]}}, "framework's_bonds": {"ideal": 24, "lost": 0, "new": 0}, "valence_edge": {"over_the_mean_potential_at_the_oxygen_cores_eV": 121.72, "elements'_shares": {"O": 0.99}}, "conduction_edge": {"over_the_mean_potential_at_the_oxygen_cores_eV": 124.39, "elements'_shares": {"Sn": 0.55, "O": 0.42}}}, "r²SCAN+rVV10_structure": {"cell_A": [[4.135, 4.135, 0.0], [4.135, -4.135, 0.0], [-2.068, -2.068, -10.753]], "fractional_positions": {"Ba": "0.1854 0.5000 0.3709; 0.0000 0.5000 0.0000; 0.6854 0.0000 0.3709; 0.3146 0.0000 0.6291; 0.5000 0.0000 0.0000; 0.8146 0.5000 0.6291", "Sn": "0.4038 0.5000 0.8075; 0.0962 0.0000 0.1925; 0.9038 0.0000 0.8075; 0.5962 0.5000 0.1925", "O": "0.1548 0.2500 0.8097; 0.1548 0.7500 0.8097; 0.3080 0.5000 0.6161; 0.3452 0.2500 0.1903; 0.6548 0.2500 0.8097; 0.1920 0.0000 0.3839; 0.8080 0.0000 0.6161; 0.0000 0.0000 0.0000; 0.3452 0.7500 0.1903; 0.6548 0.7500 0.8097; 0.8452 0.7500 0.1903; 0.8452 0.2500 0.1903; 0.6920 0.5000 0.3839; 0.5000 0.5000 0.0000"}}, "run_times": ["a search with the learned potential PET-MAD, 3 runs (16 to 24 atoms): 40 to 73 s each on 16 vCPUs (AMD EPYC, Intel Xeon).", "PBEsol relaxation in VASP, 7 runs (16 to 24 atoms): 140 to 445 s each on 16 vCPUs (AMD EPYC, Intel Xeon).", "PBEsol forces on displaced atoms in VASP, 5 runs (16 to 24 atoms): 486 to 1,051 s each on 16 vCPUs (AMD EPYC).", "r²SCAN+rVV10 relaxation in VASP, 3 runs (16 to 24 atoms): 1,105 to 1,662 s each on 16 vCPUs (AMD EPYC).", "PBEsol permittivity and Born charges by perturbation theory in VASP, 4 runs (16 to 24 atoms): 1,070 to 1,946 s each on 16 vCPUs (AMD EPYC).", "r²SCAN+rVV10 forces on displaced atoms in VASP, 8 runs (16 to 24 atoms): 663 to 1,591 s each on 16 vCPUs (AMD EPYC, Intel Xeon).", "r²SCAN+rVV10 relaxation under constant forces in VASP (24 atoms): 1,111 s on 16 vCPUs (Intel Xeon).", "r²SCAN+rVV10 levels on a fine mesh in VASP (24 atoms): 293 s on 16 vCPUs (AMD EPYC).", "PBEsol relaxation under constant forces in VASP (24 atoms): 271 s on 16 vCPUs (AMD EPYC).", "PBEsol levels on a fine mesh in VASP, 4 runs (16 to 24 atoms): 127 to 227 s each on 16 vCPUs (AMD EPYC, Intel Xeon).", "LDA relaxation in VASP, 3 runs (16 to 24 atoms): 287 to 436 s each on 16 vCPUs (AMD EPYC).", "LDA forces on displaced atoms in VASP, 4 runs (16 to 24 atoms): 257 to 741 s each on 16 vCPUs (AMD EPYC).", "LDA permittivity and Born charges by perturbation theory in VASP (24 atoms): 1,458 s on 16 vCPUs (AMD EPYC).", "LDA relaxation under constant forces in VASP (24 atoms): 281 s on 16 vCPUs (AMD EPYC).", "LDA levels on a fine mesh in VASP (24 atoms): 180 s on 16 vCPUs (AMD EPYC).", "HSE06 single point in VASP, 3 runs (16 to 24 atoms): 446 to 895 s each on 32 vCPUs (AMD EPYC).", "dielectric-dependent hybrid single point in VASP (24 atoms): 911 s on 32 vCPUs (AMD EPYC)."]}